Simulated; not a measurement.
{"material": "amorphous Al₂Zn₂O₅ on GaN", "family": "amorphous insulators on GaN and silicon carbide", "design": {"channel": "GaN", "host": "Zn", "guest": "Al", "share": 0.5, "nitrogen": 0}, "what": "one cell of amorphous Al₂Zn₂O₅", "formula": "Al30Zn30O75", "method": "Quenched from the melt with the learned potential PET-MAD, which also gave the vibrations, and relaxed with its cell in r²SCAN (our DFT code). The gap with vibrations is from one snapshot, so its difference from the gap at rest is noisy. A gap is at Γ. It passes over one filled level for every 20 anions, and up to as many empty ones that are spread over fewer than ten atoms. The optical permittivity is from r²SCAN in VASP.", "check_against_measurements": {"summary": "Barriers for holes were compared with 18 photoemission values from three groups, mostly of simple oxides on GaN. A change of insulator within one group's values was 0.63 eV off, against 1.03 eV for predicting no change, but among the metal oxides alone it was hardly better than predicting no change. Barriers for electrons failed the same check (1.6 eV off, no better than no change), and oxynitrides, the interface's own dipole and the other properties are unchecked.", "properties": {"barrier for holes": {"bar": "missed, with an error in a change of 0.63 eV, where 0.5 was allowed and predicting no change gives 1.03", "least_change_taken_as_resolved": "0.65 eV"}}, "failed": {"barrier for electrons": "an error in a change of 1.63 eV, against a bar of 0.50 and 1.60 for predicting no change"}}, "known_limit": "Against 12 measured cases on GaN and SiC, ten of this method's conduction edges were within about 0.8 eV, as often high as low. MgO's was about 3 eV too low, and that of an oxide of Al and Ti 1.5 eV too high. So a change in the barrier for electrons between insulators was no better than predicting none.", "caveats": ["By our own rule, a cell is partly crystallised if its cations' strongest Bragg peak is over half a perfect crystal's. Glassy ones have 0.15 to 0.4 of it, and some lie between.", "The hybrid's gaps of these glasses can miss those of real films by about 2 eV either way. Silica's is 9.9 eV against a measured 8.9 (Afanas'ev and Stesmans, 2000), and MgO's barriers on GaN are 2.3 eV for holes and 0.1 for electrons, against a measured 1.2 and 2.8 (Supardan and colleagues, 2019)."], "quench_ps": 14.7, "partly_crystallised": false, "density_g_cm3": 3.746, "optical_permittivity_zz": 2.997, "gap_ev": {"r2scan": 2.68, "hse06": 3.897, "dielectric_dependent_pbe0": 5.467, "dielectric_dependent_pbe0_with_vibrations": 5.073}, "cations": {"Al": {"anions_around": 4.133, "median_bond_angstrom": 1.773}, "Zn": {"anions_around": 3.833, "median_bond_angstrom": 1.977}}, "largest_force_left_ev_angstrom": 0.034, "structure_from_learned_potential": {"lattice_angstrom": [[12.061, 0.0, 0.0], [0.0, 12.061, 0.0], [0.0, 0.0, 12.061]], "sites_fractional": [["Zn", 0.6403, 0.8701, 0.5158], ["O", 0.1377, 0.9867, 0.8845], ["O", 0.9297, 0.7659, 0.1163], ["Zn", 0.961, 0.9441, 0.3591], ["Al", 0.545, 0.2532, 0.7906], ["O", 0.3346, 0.7016, 0.6598], ["O", 0.8227, 0.2388, 0.2978], ["O", 0.0381, 0.9403, 0.5062], ["O", 0.3048, 0.5847, 0.1359], ["O", 0.7978, 0.3642, 0.5418], ["Zn", 0.9227, 0.0532, 0.543], ["O", 0.1478, 0.0935, 0.6614], ["Zn", 0.3713, 0.1326, 0.9354], ["Al", 0.9558, 0.2124, 0.3389], ["Al", 0.7731, 0.4967, 0.5818], ["O", 0.464, 0.1874, 0.0702], ["Zn", 0.5627, 0.4351, 0.4888], ["Zn", 0.9269, 0.6009, 0.1939], ["Zn", 0.4347, 0.6647, 0.5372], ["O", 0.8258, 0.5824, 0.474], ["Zn", 0.8528, 0.105, 0.9699], ["Zn", 0.5752, 0.4799, 0.7643], ["O", 0.1356, 0.3868, 0.0823], ["O", 0.1515, 0.709, 0.124], ["Zn", 0.3105, 0.417, 0.1384], ["Al", 0.9942, 0.0509, 0.1483], ["O", 0.5523, 0.5899, 0.141], ["Al", 0.7284, 0.6146, 0.3709], ["Zn", 0.5905, 0.0199, 0.8855], ["O", 0.5821, 0.5993, 0.8654], ["Al", 0.0144, 0.8518, 0.6208], ["O", 0.2628, 0.7116, 0.3229], ["O", 0.7778, 0.6115, 0.2352], ["O", 0.455, 0.3628, 0.7406], ["O", 0.9945, 0.3583, 0.6654], ["Al", 0.7369, 0.2421, 0.1839], ["O", 0.8473, 0.5371, 0.706], ["Zn", 0.4127, 0.6867, 0.1992], ["O", 0.3883, 0.7294, 0.0031], ["O", 0.511, 0.9572, 0.0123], ["O", 0.0896, 0.9453, 0.1073], ["Al", 0.1106, 0.4438, 0.6239], ["O", 0.4299, 0.0917, 0.2734], ["O", 0.4062, 0.4362, 0.9962], ["O", 0.8272, 0.0107, 0.411], ["O", 0.2638, 0.2546, 0.1953], ["O", 0.0521, 0.5745, 0.2867], ["O", 0.8133, 0.3301, 0.8133], ["Zn", 0.8054, 0.8674, 0.0996], ["Al", 0.9065, 0.2822, 0.5719], ["Zn", 0.685, 0.6781, 0.1219], ["O", 0.6732, 0.8349, 0.1714], ["O", 0.8336, 0.16, 0.6298], ["Zn", 0.4807, 0.5802, 0.9915], ["Al", 0.1251, 0.2694, 0.1607], ["Al", 0.4414, 0.8514, 0.9381], ["O", 0.8025, 0.2324, 0.0543], ["Al", 0.7994, 0.1836, 0.7751], ["Al", 0.5784, 0.4683, 0.226], ["Zn", 0.3414, 0.3687, 0.8726], ["O", 0.7543, 0.7607, 0.7544], ["O", 0.007, 0.0863, 0.2843], ["O", 0.1803, 0.552, 0.947], ["Zn", 0.7438, 0.3353, 0.9576], ["O", 0.1318, 0.5801, 0.6931], ["O", 0.2261, 0.3604, 0.6428], ["O", 0.682, 0.982, 0.6199], ["Al", 0.8734, 0.6812, 0.7266], ["Al", 0.1953, 0.7018, 0.6324], ["O", 0.0498, 0.3159, 0.2845], ["O", 0.6523, 0.3625, 0.1528], ["O", 0.0215, 0.4687, 0.8555], ["Al", 0.6859, 0.1263, 0.5918], ["Al", 0.2451, 0.6692, 0.0147], ["O", 0.6733, 0.7457, 0.4035], ["Al", 0.0601, 0.8125, 0.1579], ["Al", 0.0646, 0.4722, 0.996], ["O", 0.0596, 0.8326, 0.3035], ["O", 0.9336, 0.947, 0.6974], ["O", 0.4118, 0.5176, 0.5032], ["O", 0.4861, 0.1275, 0.8288], ["O", 0.9685, 0.6862, 0.8365], ["O", 0.6258, 0.5075, 0.3594], ["Zn", 0.7781, 0.9271, 0.7378], ["Zn", 0.9855, 0.6241, 0.4864], ["O", 0.937, 0.7312, 0.6077], ["Zn", 0.4334, 0.8233, 0.7068], ["O", 0.9822, 0.2036, 0.4799], ["Al", 0.2015, 0.8674, 0.8272], ["Al", 0.9156, 0.4217, 0.7725], ["O", 0.7404, 0.0548, 0.8478], ["Zn", 0.4905, 0.1822, 0.3867], ["Zn", 0.409, 0.8757, 0.4066], ["Zn", 0.898, 0.6756, 0.9796], ["O", 0.4497, 0.3118, 0.4678], ["Al", 0.6565, 0.7255, 0.8585], ["O", 0.5986, 0.3392, 0.8984], ["O", 0.2637, 0.2358, 0.8663], ["Al", 0.0927, 0.4448, 0.3474], ["Al", 0.0997, 0.6151, 0.8372], ["O", 0.2924, 0.0613, 0.0603], ["Al", 0.1748, 0.8018, 0.3928], ["Zn", 0.5235, 0.3307, 0.0484], ["Al", 0.1586, 0.0402, 0.0176], ["O", 0.9473, 0.5379, 0.0495], ["O", 0.1811, 0.7397, 0.8917], ["O", 0.7423, 0.7291, 0.9787], ["O", 0.3456, 0.8927, 0.8316], ["Al", 0.7036, 0.0689, 0.356], ["O", 0.4482, 0.4055, 0.2348], ["Zn", 0.3757, 0.3853, 0.5989], ["O", 0.2295, 0.4718, 0.3077], ["Al", 0.6135, 0.8307, 0.2998], ["O", 0.4858, 0.8174, 0.5485], ["O", 0.654, 0.2097, 0.7068], ["O", 0.6386, 0.1553, 0.4586], ["O", 0.1264, 0.7203, 0.5052], ["O", 0.1439, 0.831, 0.6938], ["Zn", 0.5447, 0.0463, 0.1432], ["O", 0.0663, 0.4745, 0.4883], ["O", 0.4727, 0.8001, 0.284], ["O", 0.8703, 0.0089, 0.0917], ["Al", 0.1972, 0.6113, 0.2406], ["O", 0.6315, 0.5052, 0.6168], ["O", 0.6087, 0.955, 0.3732], ["Al", 0.3552, 0.1503, 0.1634], ["Zn", 0.1866, 0.0067, 0.5424], ["Zn", 0.3687, 0.4267, 0.3708], ["O", 0.5501, 0.8261, 0.8376], ["O", 0.26, 0.9137, 0.4423], ["Zn", 0.2097, 0.2212, 0.7211], ["Zn", 0.0344, 0.0547, 0.7742], ["O", 0.0751, 0.1533, 0.0786], ["O", 0.931, 0.1509, 0.8397], ["O", 0.6652, 0.1162, 0.2198]]}, "structure_after_r2scan": {"lattice_angstrom": [[12.219, -0.145, -0.35], [-0.145, 11.912, -0.14], [-0.35, -0.14, 12.105]], "sites_fractional": [["Zn", 0.6242, 0.8664, 0.5113], ["O", 0.1373, 0.9879, 0.8874], ["O", 0.9312, 0.7626, 0.1183], ["Zn", 0.9575, 0.9472, 0.3579], ["Al", 0.5477, 0.2467, 0.7834], ["O", 0.3273, 0.699, 0.6606], ["O", 0.8395, 0.2627, 0.2896], ["O", 0.033, 0.9346, 0.5086], ["O", 0.3065, 0.5892, 0.1434], ["O", 0.7939, 0.3618, 0.5435], ["Zn", 0.9255, 0.0543, 0.546], ["O", 0.1321, 0.0955, 0.6629], ["Zn", 0.3726, 0.1238, 0.9277], ["Al", 0.9635, 0.2186, 0.3396], ["Al", 0.7687, 0.4952, 0.5823], ["O", 0.4629, 0.1922, 0.0631], ["Zn", 0.5557, 0.4381, 0.4818], ["Zn", 0.9279, 0.5989, 0.1983], ["Zn", 0.4188, 0.6587, 0.5387], ["O", 0.821, 0.5813, 0.479], ["Zn", 0.852, 0.104, 0.9727], ["Zn", 0.5797, 0.474, 0.7569], ["O", 0.1386, 0.3883, 0.086], ["O", 0.1632, 0.7211, 0.1338], ["Zn", 0.312, 0.4212, 0.121], ["Al", 0.9981, 0.0511, 0.1503], ["O", 0.5585, 0.5836, 0.131], ["Al", 0.7272, 0.6149, 0.3713], ["Zn", 0.5935, 0.0183, 0.8822], ["O", 0.581, 0.5987, 0.8568], ["Al", 0.0103, 0.8534, 0.6253], ["O", 0.2593, 0.7223, 0.3468], ["O", 0.7833, 0.6112, 0.2417], ["O", 0.4575, 0.3537, 0.7292], ["O", 0.9934, 0.3614, 0.6671], ["Al", 0.7423, 0.2474, 0.1831], ["O", 0.8451, 0.5374, 0.7091], ["Zn", 0.4356, 0.6788, 0.1797], ["O", 0.3938, 0.7278, 0.004], ["O", 0.5182, 0.9609, 0.0101], ["O", 0.0899, 0.9462, 0.1093], ["Al", 0.1087, 0.4449, 0.6264], ["O", 0.4396, 0.0936, 0.2605], ["O", 0.4057, 0.4379, 0.9848], ["O", 0.8301, 0.0163, 0.4084], ["O", 0.2712, 0.257, 0.1975], ["O", 0.0621, 0.5775, 0.2815], ["O", 0.8154, 0.3308, 0.8145], ["Zn", 0.8041, 0.8636, 0.1027], ["Al", 0.9028, 0.2821, 0.5704], ["Zn", 0.6931, 0.672, 0.1223], ["O", 0.6752, 0.8291, 0.1739], ["O", 0.8342, 0.1603, 0.6314], ["Zn", 0.4842, 0.5795, 0.9756], ["Al", 0.1325, 0.2729, 0.1676], ["Al", 0.4455, 0.8508, 0.9375], ["O", 0.7957, 0.2313, 0.0517], ["Al", 0.8013, 0.1825, 0.7762], ["Al", 0.5777, 0.4643, 0.2214], ["Zn", 0.3527, 0.3637, 0.8536], ["O", 0.7532, 0.761, 0.7583], ["O", 0.0081, 0.0887, 0.287], ["O", 0.1724, 0.5593, 0.9618], ["Zn", 0.7488, 0.3394, 0.9548], ["O", 0.1262, 0.5817, 0.7014], ["O", 0.2263, 0.3658, 0.6458], ["O", 0.6803, 0.9796, 0.6146], ["Al", 0.8713, 0.6839, 0.7332], ["Al", 0.1877, 0.7022, 0.6393], ["O", 0.0652, 0.3162, 0.2909], ["O", 0.6516, 0.3621, 0.1505], ["O", 0.02, 0.4714, 0.8604], ["Al", 0.6879, 0.1247, 0.5888], ["Al", 0.2469, 0.6765, 0.0236], ["O", 0.6679, 0.7438, 0.401], ["Al", 0.0622, 0.8134, 0.1614], ["Al", 0.0612, 0.4734, 0.003], ["O", 0.0551, 0.8362, 0.3054], ["O", 0.9305, 0.9496, 0.6962], ["O", 0.4094, 0.5103, 0.5], ["O", 0.4872, 0.123, 0.8252], ["O", 0.9684, 0.6898, 0.8455], ["O", 0.6243, 0.5057, 0.3566], ["Zn", 0.7779, 0.927, 0.734], ["Zn", 0.977, 0.6203, 0.4986], ["O", 0.933, 0.7302, 0.6174], ["Zn", 0.429, 0.8239, 0.7048], ["O", 0.98, 0.2068, 0.4825], ["Al", 0.2032, 0.8711, 0.8323], ["Al", 0.9151, 0.4225, 0.7721], ["O", 0.7407, 0.0527, 0.8452], ["Zn", 0.498, 0.1773, 0.383], ["Zn", 0.3816, 0.8405, 0.3967], ["Zn", 0.8969, 0.6707, 0.9819], ["O", 0.4464, 0.3047, 0.4607], ["Al", 0.6566, 0.7268, 0.8568], ["O", 0.6023, 0.342, 0.8911], ["O", 0.2693, 0.2321, 0.8617], ["Al", 0.1005, 0.4531, 0.351], ["Al", 0.0964, 0.6168, 0.8457], ["O", 0.2941, 0.0613, 0.0557], ["Al", 0.1599, 0.8053, 0.4066], ["Zn", 0.5276, 0.3325, 0.035], ["Al", 0.1575, 0.0409, 0.0227], ["O", 0.9414, 0.5304, 0.0522], ["O", 0.185, 0.744, 0.8975], ["O", 0.7429, 0.727, 0.9808], ["O", 0.3468, 0.8946, 0.8329], ["Al", 0.7041, 0.0661, 0.3555], ["O", 0.4462, 0.4075, 0.2248], ["Zn", 0.3704, 0.3792, 0.5882], ["O", 0.2348, 0.4815, 0.3178], ["Al", 0.6097, 0.8292, 0.2961], ["O", 0.4758, 0.8112, 0.5469], ["O", 0.6551, 0.2048, 0.7051], ["O", 0.6452, 0.1578, 0.4548], ["O", 0.1145, 0.7177, 0.5116], ["O", 0.1414, 0.8335, 0.6987], ["Zn", 0.5464, 0.0537, 0.1416], ["O", 0.0651, 0.4764, 0.4895], ["O", 0.4693, 0.7963, 0.2779], ["O", 0.8728, 0.0057, 0.0916], ["Al", 0.2076, 0.6184, 0.249], ["O", 0.6313, 0.5029, 0.614], ["O", 0.6099, 0.9549, 0.3691], ["Al", 0.3605, 0.1569, 0.1562], ["Zn", 0.1827, 0.0068, 0.5521], ["Zn", 0.3677, 0.4113, 0.3573], ["O", 0.5493, 0.8258, 0.8378], ["O", 0.2539, 0.9151, 0.4567], ["Zn", 0.2022, 0.2247, 0.7192], ["Zn", 0.0312, 0.0583, 0.7819], ["O", 0.0781, 0.1538, 0.0839], ["O", 0.9303, 0.1515, 0.8476], ["O", 0.6742, 0.1201, 0.2213]]}, "run_times": ["r²SCAN and HSE06 on the channel's crystal in our DFT code (4 atoms): 11 s on 16 vCPUs (Intel Xeon).", "melt, quench and vibrations of the glass with PET-MAD, 6 runs (135 atoms): 1,698 to 4,208 s each on 4 vCPUs (AMD EPYC, Intel Xeon).", "r²SCAN relaxation of the glass in our DFT code, 6 runs (135 atoms): 118 to 865 s each on 16 vCPUs (AMD EPYC, Intel Xeon).", "levels of the glass in our DFT code, once with HSE06 and twice with dielectric-dependent PBE0, 6 runs (135 atoms): 339 to 530 s each on 16 vCPUs (AMD EPYC).", "melt and quench of the insulator on the channel with PET-MAD, 10 runs (312 atoms): 685 to 1,460 s each on 16 vCPUs (AMD EPYC, Intel Xeon).", "r²SCAN relaxation of the stack in our DFT code, 10 runs (402 atoms): 312 to 568 s each on 16 vCPUs (AMD EPYC, Intel Xeon)."]}